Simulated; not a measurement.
{"formula": "Bi4GeSe7", "space_group": "P-3m1", "property": "effective masses", "method": {"name": "HSE06 with spin–orbit coupling and without phonons, as the bare bands' conductivity masses, averaged over each edge's carriers at 300 K", "program": "dft"}, "notes": ["Coordinates of k are in the reciprocal axes of the conventional cell.", "The remaining notes are on the crystal's structure and ground state.", "The ground state's two gaps alone don't show whether spin–orbit coupling has inverted the bands.", "Without spin–orbit coupling, the gap in r²SCAN+rVV10 of a compound of Pb, Bi or Po can be far wider than the real one, as it is in PbTe and Bi₂Te₃.", "With spin–orbit coupling a gap in r²SCAN+rVV10 is usually too narrow, unless the bands are inverted, so it needn't be nearer the real one than the gap without."], "caution": "Some of these results are doubtful; see the notes after them.", "values": {"electron_mass_mₑ": 0.16, "electron_mass_in_the_lightest_direction_mₑ": 0.12, "electron_mass_in_the_heaviest_direction_mₑ": 0.61, "electron_density_of_states_mass_mₑ": 0.16, "effective_density_of_conduction_states_at_300_K_per_cm3": 1.6e+18, "hole_mass_mₑ": 0.26, "hole_mass_in_the_lightest_direction_mₑ": 0.2, "hole_mass_in_the_heaviest_direction_mₑ": 0.78, "hole_density_of_states_mass_mₑ": 0.22, "effective_density_of_valence_states_at_300_K_per_cm3": 2.6e+18}, "structure": {"cell": {"a": 4.114, "c": 22.826}, "sites": [["Bi", "2d", "1/3", "2/3", 0.1542], ["Bi", "2d", "1/3", "2/3", 0.4147], ["Ge", "1a", 0, 0, 0], ["Se", "1b", 0, 0, 0.5], ["Se", "2c", 0, 0, 0.2228], ["Se", "2d", "1/3", "2/3", 0.654], ["Se", "2d", "1/3", "2/3", 0.9321]], "relaxed_in": "r²SCAN+rVV10", "starting_structure": "a calculated one from the Alexandria database"}, "ground_state": {"method": "r²SCAN+rVV10", "program": "dft", "energy_above_hull_meV_per_atom": 16, "magnetic_order": "none"}, "notes_on_the_results": {"notes": ["Electrons at 300 K, from the DFT code's levels in HSE06, with spin–orbit coupling. The sums are on a k-mesh of 20,184 points, which is filled where there are carriers. HSE06's levels were found at 22 distinct points, and give a gap of 0.23 eV. The electrons lie in one valley at A.", "Over all their valleys, the conductivity mass is 0.12 mₑ in the ab plane and 0.61 along c, with a harmonic mean of 0.16. The density-of-states mass is 0.16 mₑ, and so the complexity factor is 1.0, which is that mass over the conductivity mass's harmonic mean in all three directions, both unrounded, to the power 3/2. Among the calculated states within 0.1 eV of the edge, the next band lies at least 0.12 eV higher at the same wavevector.", "By our limits, HSE06 was made self-consistent on a thinned k-mesh here. In our tests such a mesh left light masses up to 7% off where the direct gap was under 0.8 eV.", "The least direct gap is only 0.23 eV. Light masses often go nearly as that gap, and then share HSE06's error in it. Their mean at 300 K can be well above the mass at the edge itself.", "Holes at 300 K, from the DFT code's levels in HSE06, with spin–orbit coupling. The sums are on a k-mesh of 13,824 points, which is filled where there are carriers. HSE06's levels were found at 68 distinct points, and give a gap of 0.23 eV. The holes lie in one valley at A. Another maximum is 0.18 eV further from the gap, in six valleys near k = (0.3, 0, 0.23).", "Over all their valleys, the conductivity mass is 0.20 mₑ in the ab plane and 0.78 along c, with a harmonic mean of 0.26. The density-of-states mass is 0.22 mₑ, and so the complexity factor is 0.8, which is that mass over the conductivity mass's harmonic mean in all three directions, both unrounded, to the power 3/2. Among the calculated states within 0.1 eV of the edge and the valleys within 0.2 eV, the next band lies at least 0.16 eV lower at the same wavevector.", "HSE06 can misplace one valley against another by 0.1 eV. The assured values, the least that are left with any one moved that far, though none beyond 0.2 eV is moved towards the edge, are 0.22 mₑ for the density-of-states mass and 0.8 for the complexity factor. With such a move either way, of the farther valleys too, or with none, the conductivity mass is estimated at 0.20 to 0.24 mₑ in whichever direction is then lightest, and 0.55 to 0.79 in the heaviest.", "The sums are corrected by the error that their k-mesh leaves in r²SCAN, which changes the mean mass by 5%."], "on_the_method": {"known_error": "We have no test on so narrow a gap, and in our tests on 15 crystals without moments and with gaps over 1 eV, HSE06's electron masses were typically 10% from the measured ones, while holes' are less sure."}}, "run_times": {"this_property": ["HSE06 single point with band energies (12 atoms, 98 k-points, bands at 6 k-points): 50 s on 16 vCPUs (AMD EPYC).", "r²SCAN single point with band energies, 2 runs (12 atoms, 25 k-points, bands at 59 k-points): 8 to 14 s each on 16 vCPUs (AMD EPYC).", "r²SCAN+SOC single point with band energies, 42 runs (12 atoms, 25 k-points): from 15 s (bands at 2 k-points) to 64 s (bands at 33 k-points) on 32 vCPUs (AMD EPYC), summing to 29 min.", "HSE06+SOC single point with band energies, 15 runs (12 atoms, 25 k-points): from 1.9 min (bands at 1 k-point) to 3.6 min (bands at 8 k-points) on 32 vCPUs (AMD EPYC), summing to 39 min.", "Together these used 36 vCPU-hours."]}}